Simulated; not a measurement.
{"formula": "Ba3Ga4", "space_group": "Immm", "property": "relaxed structure and formation energy", "method": {"name": "r²SCAN", "program": "dft", "known_error": "On alloys and other crystals with few anions or none in our tests, it missed measured formation enthalpies by 0.05 eV per atom and volumes by 1.5% on average. Its competing phases and elements may have used any of our builds. Put on one zero, their energies agreed within 0.13 meV per atom in nine of ten, but about one magnetic run in fifty ended in another state."}, "notes": ["A learned potential took the relaxation's first steps, and DFT finished it. No distortion of lower symmetry was looked for, except any that an order of spins or orbitals brings, so the crystal may be unstable against one.", "The hull is built from a list of measured and predicted phases of these elements, in the same method. Most of those were relaxed by a learned potential and then loosely by DFT, which in a few left the potential's cell as it was.", "The states at the Fermi level are averaged over about 0.1 eV.", "A label such as Ba1 counts that element's sites, in the structure's order.", "The formation energy is relative to bcc Ba and α-Ga.", "Our list of phases has no other structure of this formula, so none was compared."], "caution": "Some of these results are doubtful; see the notes after them.", "values": {"formation_energy_eV_per_atom": -0.497, "energy_above_hull_meV_per_atom": 31, "cohesive_energy_eV_per_atom": 2.99, "band_gap_eV": 0.0, "states_at_fermi_level_per_eV_per_atom": 0.82, "unenhanced_sommerfeld_coefficient_mJ_per_K2_per_mol_of_atoms": 1.94, "density_g_per_cm3": 5.01, "volume_Å3_per_atom": 32.73, "magnetic_order": "ferromagnetic", "kind_of_order_is_decided_in_this_method": false, "net_moment_μB_per_formula_unit": 0.3, "dimensions_of_bonding": 3, "is_polar": false, "nearest_neighbours_Å": {"Ga–Ga": 2.57, "Ba–Ga": 3.48}, "neighbours": {"Ba1": "12 Ga (4 at 3.63 and 8 at 3.64 Å) and 6 Ba (4 at 4.29 and 2 at 4.46 Å)", "Ba2": "7 Ga (2 at 3.48, 4 at 3.56 and 1 at 3.80 Å) and 8 Ba (2 at 4.29, 4 at 4.35 and 2 at 4.46 Å)", "Ga1": "3 Ga (2 at 2.57 and 1 at 2.61 Å) and 6 Ba (2 at 3.48 and 4 at 3.64 Å)", "Ga2": "2 Ga at 2.57 Å (120° apart) and 7 Ba (4 at 3.56, 2 at 3.63 and 1 at 3.80 Å)"}, "lowest_mixture_of_other_formulas": [{"formula": "Ba5Ga6", "space_group": "P6_3/mcm", "share_of_atoms": 0.786, "formation_energy_eV_per_atom": -0.515, "structure_is_from": "the Materials Project"}, {"formula": "BaGa2", "space_group": "P6/mmm", "share_of_atoms": 0.214, "formation_energy_eV_per_atom": -0.577, "structure_is_from": "the Materials Project"}], "energy_above_that_mixture_meV_per_atom": 31}, "structure": {"cell": {"a": 4.458, "b": 5.116, "c": 20.091}, "sites": [["Ba", "2a", 0, 0, 0], ["Ba", "4j", 0.5, 0, 0.1822], ["Ga", "4i", 0, 0, 0.4351], ["Ga", "4j", 0.5, 0, 0.3716]], "relaxed_in": "r²SCAN", "before_relaxation": {"source": "a calculated one from the Alexandria database", "space_group": "Immm", "cell": {"a": 4.486, "b": 5.146, "c": 20.208}, "sites": [["Ba", "2a", 0, 0, 0], ["Ba", "4j", 0.5, 0, 0.1832], ["Ga", "4i", 0, 0, 0.4352], ["Ga", "4j", 0.5, 0, 0.3699]]}}, "notes_on_the_results": {"notes": ["The relaxed crystal is itself among the listed phases, one from Alexandria.", "The magnetic order is undecided, since the lowest states are too close to rank with confidence. DFT often gives a metal weak moments that the real one lacks, so this one's may not be real."]}, "run_times": {"relaxation_and_ground_state": ["The learned potential PET-MAD, first guess at the structure, which DFT may not use (7 atoms): 10 s on 4 vCPUs (AMD EPYC).", "r²SCAN single point, 9 runs (7 atoms): from 9 s (160 k-points, light settings) to 37 s (160 k-points, spin-polarised, light settings) on 4 vCPUs (AMD EPYC), summing to 3.1 min.", "r²SCAN single point, 4 runs (spin-polarised): from 13 s (14 atoms, 80 k-points, light settings) to 21 s (14 atoms, 120 k-points, light settings) on 16 vCPUs (AMD EPYC), summing to 65 s.", "r²SCAN relaxation (7 atoms, 160 k-points, spin-polarised, 6 steps): 23 s on 16 vCPUs (AMD EPYC).", "r²SCAN single point with band energies (7 atoms, 384 k-points, bands at 220 k-points, spin-polarised): 33 s on 16 vCPUs (AMD EPYC).", "Together these used 45 vCPU-minutes."]}}